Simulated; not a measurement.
{"material": "amorphous Ta₀.₈Sn₀.₂O₂.₄ on monolayer WSe₂", "family": "amorphous insulators on monolayer channels", "design": {"channel": "WSe2", "host": "Ta", "guest": "Sn", "share": 0.2, "nitrogen": 0}, "what": "one cell of amorphous Ta₀.₈Sn₀.₂O₂.₄", "formula": "Sn6Ta24O72", "method": "Quenched from the melt with the learned potential PET-MAD, which also gave the vibrations, and relaxed with its cell in r²SCAN (our DFT code). The gap with vibrations is from one snapshot, so its difference from the gap at rest is noisy. A gap is at Γ. It passes over one filled level for every 20 anions, and up to as many empty ones that are spread over fewer than ten atoms. The optical permittivity is from r²SCAN in VASP.", "check_against_measurements": {"summary": "This method failed its check, against 20 barriers for holes by photoemission on MoS₂ and WS₂ of one or more layers. A change of insulator was 1.31 eV off (root mean square), where 0.5 was allowed and predicting no change gives 1.28. The values were 1.0 eV off, and the worst, one each of TiO₂ and ZnO, 2.5 eV. Three changes of channel on silica were 0.95 eV off, against 0.57. Six conduction edges by internal photoemission were from 0.4 eV too low to 1.4 eV too high. These figures are from before hydrogen was tethered to the anions in the melt. The channel's gap, which the barrier for electrons subtracts, is unchecked, as are the density, the permittivity and the bonds.", "properties": {}}, "caveats": ["By our own rule, a cell is partly crystallised if its cations' strongest Bragg peak is over half a perfect crystal's. Glassy ones have 0.15 to 0.4 of it, and some lie between.", "The hybrid's gaps of these glasses can miss those of real films by about 2 eV either way. Silica's is 9.9 eV against a measured 8.9 (Afanas'ev and Stesmans, 2000)."], "quench_ps": 14.1, "partly_crystallised": false, "density_g_cm3": 6.76, "optical_permittivity_zz": 3.874, "gap_ev": {"r2scan": 3.894, "hse06": 4.968, "dielectric_dependent_pbe0": 5.811, "dielectric_dependent_pbe0_with_vibrations": 5.552}, "cations": {"Sn": {"anions_around": 5.333, "median_bond_angstrom": 2.026}, "Ta": {"anions_around": 5.5, "median_bond_angstrom": 1.948}}, "largest_force_left_ev_angstrom": 0.036, "structure_from_learned_potential": {"lattice_angstrom": [[11.538, 0.0, 0.0], [0.0, 11.538, 0.0], [0.0, 0.0, 11.538]], "sites_fractional": [["O", 0.2209, 0.3099, 0.4135], ["Ta", 0.8264, 0.0875, 0.8882], ["Ta", 0.0368, 0.7997, 0.5486], ["O", 0.7776, 0.2614, 0.2596], ["Ta", 0.5594, 0.6019, 0.2722], ["O", 0.1802, 0.7121, 0.5685], ["O", 0.1946, 0.5389, 0.7822], ["Sn", 0.8011, 0.7795, 0.337], ["O", 0.5975, 0.2232, 0.1478], ["O", 0.3061, 0.1171, 0.7294], ["Ta", 0.1052, 0.4767, 0.9158], ["O", 0.468, 0.5605, 0.8122], ["O", 0.242, 0.6833, 0.3479], ["O", 0.6061, 0.6292, 0.1022], ["O", 0.876, 0.2258, 0.5617], ["Ta", 0.5859, 0.2742, 0.3012], ["O", 0.9749, 0.4618, 0.8072], ["O", 0.3985, 0.8357, 0.4423], ["Ta", 0.4656, 0.1354, 0.6957], ["O", 0.0695, 0.4052, 0.6059], ["O", 0.5938, 0.4343, 0.287], ["Ta", 0.4168, 0.9765, 0.9637], ["O", 0.1022, 0.8592, 0.4096], ["O", 0.0241, 0.2755, 0.1587], ["O", 0.3557, 0.3464, 0.9201], ["O", 0.4091, 0.183, 0.5443], ["O", 0.7482, 0.925, 0.953], ["O", 0.6067, 0.8082, 0.6957], ["O", 0.8436, 0.7485, 0.7614], ["O", 0.5839, 0.4151, 0.9787], ["Ta", 0.114, 0.9437, 0.9588], ["O", 0.5656, 0.0111, 0.3314], ["Ta", 0.1534, 0.0646, 0.6763], ["O", 0.0417, 0.9376, 0.6288], ["O", 0.57, 0.0395, 0.607], ["O", 0.0779, 0.9367, 0.1587], ["O", 0.5192, 0.9184, 0.0741], ["Ta", 0.147, 0.543, 0.6293], ["O", 0.1561, 0.1543, 0.2763], ["Ta", 0.8463, 0.1895, 0.3987], ["O", 0.7531, 0.8703, 0.2013], ["O", 0.9719, 0.3035, 0.3837], ["O", 0.9629, 0.7453, 0.2504], ["O", 0.4756, 0.6084, 0.4177], ["O", 0.1217, 0.4927, 0.2807], ["Ta", 0.2438, 0.5373, 0.172], ["Sn", 0.6619, 0.8079, 0.072], ["O", 0.6791, 0.8481, 0.4517], ["O", 0.2044, 0.0789, 0.5224], ["Ta", 0.305, 0.1678, 0.4184], ["Ta", 0.4848, 0.7259, 0.7743], ["O", 0.1265, 0.3225, 0.9357], ["Ta", 0.4858, 0.4045, 0.8571], ["O", 0.6982, 0.1771, 0.9512], ["O", 0.2354, 0.5322, 0.0099], ["Ta", 0.936, 0.314, 0.6791], ["O", 0.0009, 0.6396, 0.638], ["O", 0.3989, 0.712, 0.6393], ["Ta", 0.341, 0.6733, 0.4816], ["O", 0.7247, 0.5392, 0.8284], ["O", 0.2703, 0.9179, 0.0063], ["O", 0.3479, 0.0427, 0.3266], ["O", 0.1489, 0.6847, 0.1469], ["O", 0.2966, 0.861, 0.2211], ["Ta", 0.6534, 0.0036, 0.4698], ["Ta", 0.7546, 0.2483, 0.0891], ["O", 0.1369, 0.1097, 0.0298], ["O", 0.9284, 0.0884, 0.2967], ["Sn", 0.9731, 0.6963, 0.0846], ["O", 0.4972, 0.0382, 0.8291], ["Ta", 0.4373, 0.9018, 0.3034], ["Sn", 0.714, 0.5389, 0.9974], ["O", 0.8079, 0.6862, 0.0341], ["Sn", 0.8614, 0.5756, 0.7319], ["Ta", 0.0348, 0.1099, 0.1727], ["Ta", 0.106, 0.3303, 0.2964], ["O", 0.8702, 0.2249, 0.8055], ["O", 0.3974, 0.5573, 0.2033], ["O", 0.7973, 0.3997, 0.0568], ["O", 0.8759, 0.1334, 0.0677], ["Ta", 0.1492, 0.8106, 0.2592], ["O", 0.0419, 0.7977, 0.9648], ["O", 0.2443, 0.3575, 0.1624], ["Ta", 0.7271, 0.85, 0.8009], ["O", 0.8324, 0.436, 0.6363], ["O", 0.3771, 0.1258, 0.0181], ["O", 0.6197, 0.7547, 0.9029], ["O", 0.5259, 0.7691, 0.2508], ["Sn", 0.2544, 0.2453, 0.0276], ["O", 0.0697, 0.1941, 0.7021], ["O", 0.5211, 0.2831, 0.7479], ["O", 0.433, 0.2523, 0.3308], ["O", 0.7121, 0.6336, 0.3195], ["O", 0.2826, 0.5238, 0.541], ["O", 0.1702, 0.9588, 0.8084], ["O", 0.8113, 0.0366, 0.466], ["O", 0.668, 0.1966, 0.4286], ["O", 0.9717, 0.0181, 0.9036], ["O", 0.4029, 0.8302, 0.8577], ["O", 0.002, 0.5389, 0.0248], ["O", 0.8948, 0.7713, 0.4804], ["O", 0.7734, 0.0015, 0.7527]]}, "structure_after_r2scan": {"lattice_angstrom": [[11.501, 0.24, 0.045], [0.24, 10.829, 0.307], [0.045, 0.307, 12.257]], "sites_fractional": [["O", 0.193, 0.3, 0.3998], ["Ta", 0.8135, 0.107, 0.8927], ["Ta", 0.0277, 0.818, 0.531], ["O", 0.7576, 0.2515, 0.2513], ["Ta", 0.5578, 0.6067, 0.2738], ["O", 0.1739, 0.7273, 0.5618], ["O", 0.2329, 0.5648, 0.7722], ["Sn", 0.8039, 0.7758, 0.3299], ["O", 0.5731, 0.2245, 0.1534], ["O", 0.3201, 0.0628, 0.7351], ["Ta", 0.1442, 0.5034, 0.9064], ["O", 0.5134, 0.5066, 0.8075], ["O", 0.2303, 0.6906, 0.354], ["O", 0.6114, 0.6479, 0.1226], ["O", 0.885, 0.2366, 0.5391], ["Ta", 0.5759, 0.2605, 0.3025], ["O", 0.0206, 0.5347, 0.8021], ["O", 0.3836, 0.8385, 0.4514], ["Ta", 0.4732, 0.1038, 0.6984], ["O", 0.0662, 0.4126, 0.6227], ["O", 0.5926, 0.4294, 0.2802], ["Ta", 0.4107, 0.9285, 0.9452], ["O", 0.0877, 0.8807, 0.3939], ["O", 0.0084, 0.2899, 0.1371], ["O", 0.403, 0.3273, 0.9501], ["O", 0.4168, 0.1933, 0.5722], ["O", 0.7301, 0.9488, 0.958], ["O", 0.5952, 0.7608, 0.7214], ["O", 0.819, 0.7766, 0.7657], ["O", 0.6054, 0.4227, 0.0129], ["Ta", 0.106, 0.9334, 0.9599], ["O", 0.5489, 0.0413, 0.3461], ["Ta", 0.1541, 0.0505, 0.6825], ["O", 0.0338, 0.9521, 0.6189], ["O", 0.5821, 0.0114, 0.6067], ["O", 0.0625, 0.9288, 0.14], ["O", 0.5084, 0.8991, 0.0611], ["Ta", 0.1376, 0.5608, 0.6472], ["O", 0.135, 0.142, 0.2433], ["Ta", 0.847, 0.1902, 0.3818], ["O", 0.7467, 0.8891, 0.2089], ["O", 0.9614, 0.313, 0.3516], ["O", 0.9678, 0.7327, 0.2531], ["O", 0.4624, 0.5943, 0.4097], ["O", 0.1333, 0.4891, 0.2504], ["Ta", 0.2572, 0.5305, 0.1453], ["Sn", 0.6744, 0.8269, 0.0802], ["O", 0.6744, 0.8468, 0.4361], ["O", 0.2173, 0.0834, 0.543], ["Ta", 0.3108, 0.1903, 0.448], ["Ta", 0.4659, 0.6734, 0.7582], ["O", 0.1681, 0.3362, 0.9055], ["Ta", 0.5403, 0.3519, 0.8865], ["O", 0.6778, 0.2267, 0.9387], ["O", 0.2746, 0.5523, 0.9917], ["Ta", 0.9338, 0.3095, 0.6601], ["O", 0.9909, 0.6677, 0.6339], ["O", 0.3966, 0.6816, 0.6251], ["Ta", 0.3297, 0.6579, 0.4771], ["O", 0.7671, 0.5234, 0.8596], ["O", 0.2628, 0.8854, 0.0007], ["O", 0.3287, 0.0711, 0.3499], ["O", 0.1658, 0.6929, 0.1477], ["O", 0.2881, 0.8935, 0.2335], ["Ta", 0.6566, 0.0076, 0.4685], ["Ta", 0.7248, 0.2813, 0.0911], ["O", 0.1336, 0.1102, 0.0206], ["O", 0.9203, 0.0857, 0.2793], ["Sn", 0.9891, 0.6812, 0.0989], ["O", 0.5253, 0.9712, 0.821], ["Ta", 0.4219, 0.9178, 0.3234], ["Sn", 0.7162, 0.568, 0.005], ["O", 0.8226, 0.696, 0.0616], ["Sn", 0.8646, 0.6005, 0.7458], ["Ta", 0.0127, 0.1138, 0.148], ["Ta", 0.0986, 0.3214, 0.2667], ["O", 0.8653, 0.235, 0.7924], ["O", 0.3971, 0.5604, 0.2008], ["O", 0.8032, 0.4261, 0.0898], ["O", 0.8442, 0.1551, 0.0597], ["Ta", 0.1468, 0.8179, 0.2607], ["O", 0.0382, 0.7806, 0.9668], ["O", 0.2494, 0.341, 0.1388], ["Ta", 0.6879, 0.8676, 0.8147], ["O", 0.8394, 0.4556, 0.6568], ["O", 0.3706, 0.0953, 0.9635], ["O", 0.646, 0.7442, 0.9311], ["O", 0.512, 0.7857, 0.2679], ["Sn", 0.2646, 0.23, 0.0116], ["O", 0.072, 0.1907, 0.7093], ["O", 0.5296, 0.2375, 0.7681], ["O", 0.4309, 0.2809, 0.3651], ["O", 0.7076, 0.6295, 0.3264], ["O", 0.2588, 0.5156, 0.5445], ["O", 0.1477, 0.9396, 0.8122], ["O", 0.8189, 0.0298, 0.4605], ["O", 0.6733, 0.2023, 0.43], ["O", 0.9571, 0.0266, 0.9227], ["O", 0.3947, 0.777, 0.8547], ["O", 0.048, 0.5285, 0.0306], ["O", 0.8922, 0.7719, 0.4657], ["O", 0.7548, 0.0244, 0.7713]]}, "run_times": ["r²SCAN and HSE06 on the channel in our DFT code, 2 runs (3 to 12 atoms): 24 to 45 s each on 16 vCPUs (AMD EPYC, Intel Xeon).", "melt, quench and vibrations of the glass with PET-MAD, 6 runs (102 atoms): 1,442 to 3,278 s each on 4 vCPUs (AMD EPYC, Intel Xeon).", "r²SCAN relaxation of the glass in our DFT code, 6 runs (102 atoms): 139 to 567 s each on 16 vCPUs (AMD EPYC).", "levels of the glass in our DFT code, once with HSE06 and twice with dielectric-dependent PBE0, 6 runs (102 atoms): 255 to 603 s each on 16 vCPUs (AMD EPYC).", "melt and quench of the film with PET-MAD, 16 runs (131 atoms): 1,231 to 3,398 s each on 4 vCPUs (AMD EPYC, Intel Xeon).", "relaxation of the sheet on the film with PET-MAD and D3, 16 runs (167 atoms): 422 to 732 s each on 4 vCPUs (AMD EPYC).", "r²SCAN+rVV10 relaxation of the stack in our DFT code, 16 runs (167 atoms): 86 to 180 s each on 16 vCPUs (AMD EPYC, Intel Xeon)."]}